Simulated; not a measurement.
{"formula": "Y2Zr2GaSb", "space_group": "I4mm", "property": "a calculation that gave no result", "of": {"calculation": "magnetocrystalline anisotropy", "settings": {"functional": "r2SCAN", "self-consistent": false}}, "method": {"name": "magnetocrystalline anisotropy, for the crystal as relaxed in r²SCAN", "program": "dft"}, "notes": ["The remaining notes are on the crystal's structure and ground state.", "r²SCAN can give a metal moments that are too large, or that the real one lacks, and can choose the wrong order."], "structure": {"cell": {"a": 4.281, "c": 16.306}, "sites": [["Y", "2a", 0, 0, 0], ["Y", "2a", 0, 0, 0.3536], ["Zr", "4b", 0, 0.5, 0.1676], ["Ga", "2a", 0, 0, 0.545], ["Sb", "2a", 0, 0, 0.804]], "relaxed_in": "r²SCAN", "starting_structure": "a calculated one from the Open Quantum Materials Database"}, "ground_state": {"method": "r²SCAN", "program": "dft", "energy_above_hull_meV_per_atom": 44, "magnetic_order": "ferromagnetic"}, "notes_on_the_results": {"notes": ["The anisotropy is not settled, since the spins' response to spin–orbit coupling could not be solved."]}, "run_times": {"this_calculation": ["r²SCAN single point with force-theorem magnetic anisotropy, stopped by an error (6 atoms, 243 k-points, spin-polarised): 27 s on 16 vCPUs (AMD EPYC)."]}}